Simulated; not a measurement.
{"formula": "RbVO2(IO3)2", "space_group": "P-1", "property": "Seebeck coefficient against doping and temperature", "of": {"carriers": "holes"}, "method": {"name": "Boltzmann equation at a constant relaxation time, on r²SCAN's bands with spin–orbit coupling", "program": "The DFT code and BoltzTraP2 26.3.1", "known_error": "In our only tests with gaps over 1 eV in r²SCAN, on three oxides and TiCoSb, whose gaps reach 2.2 eV, it fell short of all 14 measured coefficients, typically by a third. Our checks add no k-points between the lines that a note describes, so a value can occasionally be off by several times what they show, above all where many bands cross near an edge, as in a supercell."}, "notes": ["Each mass is that of one parabolic band with as many holes and the same conductivity or Seebeck coefficient.", "The values without an axis are for grains of all orientations side by side. In so low a symmetry the axes are the conductivity's principal ones, which are found anew at each doping and temperature.", "While one sign of carrier conducts, the coefficient depends on how the relaxation time changes with energy, and not on its length. The second set of values has scattering in proportion to the density of states, which in doped crystals missed measurements by more, nearly always falling short, and sometimes had the wrong sign.", "Doping only moves the Fermi level in the static crystal's bands, which is crude at 10²¹ per cm³. Phonon drag and polarons are left out, and whether the crystal can be so doped or so heated isn't calculated.", "The remaining notes are on the crystal's structure and ground state.", "In a chromate or an alkali metal's vanadate, the gap in r²SCAN can be too wide, as four were by 15 to 23% in our tests."], "caution": "Some of these results are doubtful; see the notes after them.", "structure": {"cell": {"a": 5.257, "b": 8.072, "c": 9.783, "alpha": 71.81, "beta": 91.01, "gamma": 88.88}, "sites": [["Rb", "2i", 0.2375, 0.3059, 0.4163], ["V", "2i", 0.2641, 0.8658, 0.8025], ["I", "2i", 0.1781, 0.3523, 0.9413], ["I", "2i", 0.2439, 0.8685, 0.2673], ["O", "2i", 0.0131, 0.0289, 0.6595], ["O", "2i", 0.0688, 0.1745, 0.1006], ["O", "2i", 0.1279, 0.5369, 0.1133], ["O", "2i", 0.1774, 0.2353, 0.8097], ["O", "2i", 0.2782, 0.6718, 0.4137], ["O", "2i", 0.304, 0.684, 0.7661], ["O", "2i", 0.424, 0.85, 0.9509], ["O", "2i", 0.5016, 0.0103, 0.671]], "relaxed_in": "r²SCAN", "starting_structure": "a measured one from the Crystallography Open Database"}, "values": {"net_doping_per_cm3": [1e+18, 1e+19, 1e+20, 1e+21], "seebeck_coefficient_microvolt_per_K": {"300 K": [727, 528, 329, 119], "600 K": [766, 568, 369, 169], "900 K": [808, 610, 412, 217]}, "seebeck_coefficient_with_scattering_by_density_of_states_microvolt_per_K": {"300 K": [733, 534, 336, 138], "600 K": [829, 631, 433, 245], "900 K": [863, 665, 466, 268]}, "seebeck_coefficient_by_axis_microvolt_per_K": {"best conducting": {"300 K": [723, 525, 325, 114], "600 K": [753, 555, 356, 152], "900 K": [793, 594, 396, 203]}, "second": {"300 K": [735, 536, 338, 133], "600 K": [799, 600, 402, 208], "900 K": [840, 642, 443, 244]}, "third": {"300 K": [734, 536, 336, 121], "600 K": [747, 548, 349, 139], "900 K": [782, 584, 386, 187]}}, "conductivity_over_relaxation_time_1e18_per_ohm_m_s": {"300 K": [0.002, 0.02, 0.2, 1.6], "600 K": [0.0012, 0.012, 0.11, 0.99], "900 K": [0.00095, 0.0095, 0.094, 0.86]}, "conductivity_over_relaxation_time_by_axis_1e18_per_ohm_m_s": {"best conducting": {"300 K": [0.0042, 0.041, 0.41, 3.3], "600 K": [0.0023, 0.023, 0.22, 1.9], "900 K": [0.0017, 0.017, 0.17, 1.5]}, "second": {"300 K": [0.0015, 0.015, 0.14, 1.2], "600 K": [0.001, 0.01, 0.1, 0.92], "900 K": [0.00097, 0.0097, 0.096, 0.94]}, "third": {"300 K": [0.00035, 0.0034, 0.034, 0.29], "600 K": [0.00019, 0.0019, 0.019, 0.16], "900 K": [0.00014, 0.0014, 0.014, 0.12]}}, "fermi_level_below_the_valence_band_top_eV": {"300 K": [-0.19, -0.13, -0.07, 0.0], "600 K": [-0.4, -0.29, -0.17, -0.03], "900 K": [-0.63, -0.45, -0.27, -0.08]}, "conductivity_mass_in_electron_masses": {"300 K": [14, 14, 14, 18], "600 K": [24, 24, 25, 29], "900 K": [30, 30, 30, 33]}, "seebeck_mass_in_electron_masses": {"300 K": [6.1, 6.1, 5.9, 4.5], "600 K": [4.1, 4.1, 4.1, 3.6], "900 K": [3.8, 3.8, 3.8, 3.7]}, "highest_power_factor_over_relaxation_time_1e10_W_per_m_K2_s": {"300 K": 3.1, "600 K": 2.9, "900 K": 4.1}, "doping_at_that_power_factor_per_cm3": {"300 K": 4e+20, "600 K": 7e+20, "900 K": 1e+21}, "seebeck_coefficient_at_that_power_factor_microvolt_per_K": {"300 K": 203, "600 K": 199, "900 K": 217}, "gap_of_these_bands_eV": 3.09}, "ground_state": {"method": "r²SCAN", "program": "dft", "energy_above_hull_meV_per_atom": 0, "magnetic_order": "none"}, "notes_on_the_results": {"notes": ["The holes are so heavy that they may hop rather than move in bands, which the calculation assumes.", "The bands have a gap of 3.09 eV, against a gap of 3.10 eV without spin–orbit coupling.", "Within 0.3 eV of their top, the valence bands have maxima at a point near k = (0.24, −0.21, 0.29) (2 valleys) and at a point near k = (−0.44, 0.33, 0.02) (2 valleys, 0.14 eV lower). Here k is in the reciprocal axes of the conventional cell. Valleys with a barrier of under 15 meV between them count as one. Where two bands cross, the interpolation can make the crossing look like a valley.", "The sums count the calculated bands' states within 1.2 eV of the band edges, with BoltzTraP2's limit on the Fermi function's argument (fd._FD_XMAX) set to 60. For the second set, our script finds the mean squared velocity at each energy in bins of 0.005 meV, on up to eight randomly shifted k-meshes.", "BoltzTraP2 interpolated the bands from 322 k-points that symmetry leaves distinct, and misses further points near the edges by about 1 meV. The crystal's lattice planes lie up to 9.3 Å apart, so each k-point near a band edge was put on a line of 16 across the zone, at right angles to those planes. As a check, the sums were repeated with lines of half as many, and with a Fourier series that is smoother from one line to the next, each time with other random shifts. That changes the given tables of Seebeck coefficients and conductivities by 3% or less, with a coefficient's size taken as at least 86 μV/K and at most 500.", "The highest power factor is sought among the dopings of 10¹⁷ to 10²¹ per cm³ that give the coefficient the carriers' own sign, and leave the Fermi level within 0.5 eV of the gap. At 900 K it is still rising at one of those limits."]}, "run_times": {"this_property": ["r²SCAN+SOC single point with band energies, 2 runs (24 atoms, 30 k-points): 40 s (bands at 58 k-points) and 62 s (bands at 86 k-points) on 16 vCPUs (Intel Xeon).", "r²SCAN+SOC single point with band energies, 2 runs (24 atoms, 30 k-points, bands at 112 k-points): 59 s to 2.2 min each on 16 vCPUs (Intel Xeon).", "BoltzTraP2, band interpolation and Boltzmann transport, 3 runs (24 atoms, 21 bands): from 26 s to 38 s (both of those: 322 irreducible k-points) on 4 vCPUs (Intel Xeon), summing to 91 s.", "BoltzTraP2, band interpolation and search for valleys (24 atoms, 21 bands, 104 irreducible k-points): 2 s on 4 vCPUs (Intel Xeon).", "Together these used 84 vCPU-minutes."]}}